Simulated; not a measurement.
{"series": "On the fivefold site of the (01-12) face of a trifluoride of corner-sharing octahedra, a metal atom takes 1 Me₂amd in exchange for the surface's halide", "what_changes": "the compound", "about": "These values are gathered from the members' own records, and the series may have further members that aren't given here. A pair of members is compared in the methods that have both. The methods disagree on it if two put it in opposite orders, each by more than any stated margin, and it's otherwise too close to tell if one is within that margin. Signs are counted likewise. A percentage is null where the mean size is within the margin. Agreement between methods doesn't show that they're right.", "quantities": [{"quantity": "the energy to take up the last ligand from its acid, in eV", "methods_and_checks": ["A model of a step in thermal atomic layer etching. Materials and reagents are varied systematically, so this pair needn't be a known or workable etch. Each value is the energy of its equation's right side less the left, so a large positive one is a very unfavourable step. What isn't in square brackets is a gas. Each gas is the one written molecule, though some would condense or form dimers, as those of Al and Ga do strongly. Plane-wave PAW DFT, with no zero-point terms. Learned potentials proposed the structures, r²SCAN+rVV10 converged them, and any other method is a single point on those. RPBE has no dispersion term, so can put a state that dispersion binds, as it does a large adsorbed molecule, far too high. This sort missed our check against the temperatures at which chlorosilanes and TiCl₄ begin to etch fluoride powders, which tests only an order. Over 17 cases, the energy of an atom's whole removal from one flat face in r²SCAN+rVV10 put 28 of 38 like pairs (74%) in the measured order, where the mark was 75% and chance gives 50%. Those cases rest on seven slabs, and no other ligand or sort of surface was tested. With two or more ligands on the atom, one search alone can miss a far lower form. "], "members": [{"member": "AlF₃", "note": "[surface] + H(Me₂amd) → [Al with 1 Me₂amd] + HF. Me₂amd is N,N'-dimethylacetamidinate.", "r²SCAN+rVV10": -0.99, "HSE06-D3(BJ)": -0.95, "rev-vdW-DF2": -0.85, "RPBE": 0.17, "ωB97M-V": -1.04}, {"member": "CrF₃", "note": "[surface] + H(Me₂amd) → [Cr with 1 Me₂amd] + HF. Me₂amd is N,N'-dimethylacetamidinate. HSE06-D3(BJ) and rev-vdW-DF2 are less sure here. Its own record lists a doubt.", "r²SCAN+rVV10": -1.64, "HSE06-D3(BJ)": -1.19, "rev-vdW-DF2": -1.53, "RPBE": -0.27}, {"member": "GaF₃", "note": "[surface] + H(Me₂amd) → [Ga with 1 Me₂amd] + HF. Me₂amd is N,N'-dimethylacetamidinate.", "r²SCAN+rVV10": -1.57, "HSE06-D3(BJ)": -1.48, "rev-vdW-DF2": -1.42, "RPBE": -0.29, "ωB97M-V": -1.61}], "agreement": {"margin": 0.03, "all methods but RPBE": {"on_each_member's_sign": {"agree": 3, "disagree": 0}, "on_each_pair's_order": {"agree": 2, "disagree": 1}}, "all methods": {"on_each_member's_sign": {"agree": 2, "disagree": 1}, "on_each_pair's_order": {"agree": 2, "disagree": 1}}, "HSE06-D3(BJ) against r²SCAN+rVV10": {"on_each_member's_sign": {"agree": 3, "disagree": 0}, "on_each_pair's_order": {"agree": 2, "disagree": 1}, "mean_difference": 0.193, "mean_absolute_difference_as_percent_of_the_mean_size": 13.8, "mean_absolute_difference_in_changes_between_members_as_percent_of_their_mean_size": 63.1}, "rev-vdW-DF2 against r²SCAN+rVV10": {"on_each_member's_sign": {"agree": 3, "disagree": 0}, "on_each_pair's_order": {"agree": 3, "disagree": 0}, "mean_difference": 0.133, "mean_absolute_difference_as_percent_of_the_mean_size": 9.5, "mean_absolute_difference_in_changes_between_members_as_percent_of_their_mean_size": 6.2}, "ωB97M-V against r²SCAN+rVV10": {"on_each_member's_sign": {"agree": 2, "disagree": 0}, "on_each_pair's_order": {"agree": 1, "disagree": 0}, "mean_difference": -0.045, "mean_absolute_difference_as_percent_of_the_mean_size": 3.5, "mean_absolute_difference_in_changes_between_members_as_percent_of_their_mean_size": 1.7}, "RPBE against r²SCAN+rVV10": {"on_each_member's_sign": {"agree": 2, "disagree": 1}, "on_each_pair's_order": {"agree": 2, "disagree": 0, "too_close_to_tell": 1}, "mean_difference": 1.27, "mean_absolute_difference_as_percent_of_the_mean_size": 90.7, "mean_absolute_difference_in_changes_between_members_as_percent_of_their_mean_size": 32.3}}}, {"quantity": "the energy for the atom to leave with its ligands, in eV", "methods_and_checks": ["A model of a step in thermal atomic layer etching. Materials and reagents are varied systematically, so this pair needn't be a known or workable etch. Each value is the energy of its equation's right side less the left, so a large positive one is a very unfavourable step. What isn't in square brackets is a gas. Each gas is the one written molecule, though some would condense or form dimers, as those of Al and Ga do strongly. Plane-wave PAW DFT, with no zero-point terms. Learned potentials proposed the structures, r²SCAN+rVV10 converged them, and any other method is a single point on those. RPBE has no dispersion term, so can put a state that dispersion binds, as it does a large adsorbed molecule, far too high. This sort missed our check against the temperatures at which chlorosilanes and TiCl₄ begin to etch fluoride powders, which tests only an order. Over 17 cases, the energy of an atom's whole removal from one flat face in r²SCAN+rVV10 put 28 of 38 like pairs (74%) in the measured order, where the mark was 75% and chance gives 50%. Those cases rest on seven slabs, and no other ligand or sort of surface was tested. With two or more ligands on the atom, one search alone can miss a far lower form. "], "members": [{"member": "AlF₃", "note": "[Al with 1 Me₂amd] → [vacancy] + AlF₂(Me₂amd). In r²SCAN+rVV10 the vacancy can heal by 0.7 eV.", "r²SCAN+rVV10": 6.27, "HSE06-D3(BJ)": 5.71, "rev-vdW-DF2": 5.25, "RPBE": 2.82, "ωB97M-V": 6.11}, {"member": "CrF₃", "note": "[Cr with 1 Me₂amd] → [vacancy] + CrF₂(Me₂amd). In r²SCAN+rVV10 the vacancy can heal by 1.5 eV. HSE06-D3(BJ) and rev-vdW-DF2 are less sure here. Its own record lists a doubt. ", "r²SCAN+rVV10": 7.54, "HSE06-D3(BJ)": 6.73, "rev-vdW-DF2": 6.14, "RPBE": 3.38}, {"member": "GaF₃", "note": "[Ga with 1 Me₂amd] → [vacancy] + GaF₂(Me₂amd). In r²SCAN+rVV10 the vacancy can heal by 1.1 eV.", "r²SCAN+rVV10": 5.58, "HSE06-D3(BJ)": 4.94, "rev-vdW-DF2": 4.48, "RPBE": 2.07, "ωB97M-V": 5.44}], "agreement": {"margin": 0.03, "all methods but RPBE": {"on_each_member's_sign": {"agree": 3, "disagree": 0}, "on_each_pair's_order": {"agree": 3, "disagree": 0}}, "all methods": {"on_each_member's_sign": {"agree": 3, "disagree": 0}, "on_each_pair's_order": {"agree": 3, "disagree": 0}}, "HSE06-D3(BJ) against r²SCAN+rVV10": {"on_each_member's_sign": {"agree": 3, "disagree": 0}, "on_each_pair's_order": {"agree": 3, "disagree": 0}, "mean_difference": -0.67, "mean_absolute_difference_as_percent_of_the_mean_size": 10.4, "mean_absolute_difference_in_changes_between_members_as_percent_of_their_mean_size": 12.8}, "rev-vdW-DF2 against r²SCAN+rVV10": {"on_each_member's_sign": {"agree": 3, "disagree": 0}, "on_each_pair's_order": {"agree": 3, "disagree": 0}, "mean_difference": -1.17, "mean_absolute_difference_as_percent_of_the_mean_size": 18.2, "mean_absolute_difference_in_changes_between_members_as_percent_of_their_mean_size": 19.4}, "ωB97M-V against r²SCAN+rVV10": {"on_each_member's_sign": {"agree": 2, "disagree": 0}, "on_each_pair's_order": {"agree": 1, "disagree": 0}, "mean_difference": -0.15, "mean_absolute_difference_as_percent_of_the_mean_size": 2.5, "mean_absolute_difference_in_changes_between_members_as_percent_of_their_mean_size": 2.9}, "RPBE against r²SCAN+rVV10": {"on_each_member's_sign": {"agree": 3, "disagree": 0}, "on_each_pair's_order": {"agree": 3, "disagree": 0}, "mean_difference": -3.71, "mean_absolute_difference_as_percent_of_the_mean_size": 57.3, "mean_absolute_difference_in_changes_between_members_as_percent_of_their_mean_size": 36.2}}}, {"quantity": "the energy of the whole removal from this site, in eV", "methods_and_checks": ["A model of a step in thermal atomic layer etching. Materials and reagents are varied systematically, so this pair needn't be a known or workable etch. Each value is the energy of its equation's right side less the left, so a large positive one is a very unfavourable step. What isn't in square brackets is a gas. Each gas is the one written molecule, though some would condense or form dimers, as those of Al and Ga do strongly. Plane-wave PAW DFT, with no zero-point terms. Learned potentials proposed the structures, r²SCAN+rVV10 converged them, and any other method is a single point on those. RPBE has no dispersion term, so can put a state that dispersion binds, as it does a large adsorbed molecule, far too high. This sort missed our check against the temperatures at which chlorosilanes and TiCl₄ begin to etch fluoride powders, which tests only an order. Over 17 cases, the energy of an atom's whole removal from one flat face in r²SCAN+rVV10 put 28 of 38 like pairs (74%) in the measured order, where the mark was 75% and chance gives 50%. Those cases rest on seven slabs, and no other ligand or sort of surface was tested. With two or more ligands on the atom, one search alone can miss a far lower form. "], "members": [{"member": "AlF₃", "note": "[surface] + H(Me₂amd) → [vacancy] + AlF₂(Me₂amd) + HF. In r²SCAN+rVV10 the vacancy can heal by 0.7 eV.", "r²SCAN+rVV10": 5.28, "HSE06-D3(BJ)": 4.75, "rev-vdW-DF2": 4.4, "RPBE": 2.98, "ωB97M-V": 5.07}, {"member": "CrF₃", "note": "[surface] + H(Me₂amd) → [vacancy] + CrF₂(Me₂amd) + HF. In r²SCAN+rVV10 the vacancy can heal by 1.5 eV. HSE06-D3(BJ) and rev-vdW-DF2 are less sure here. Its own record lists a doubt. ", "r²SCAN+rVV10": 5.91, "HSE06-D3(BJ)": 5.54, "rev-vdW-DF2": 4.61, "RPBE": 3.11}, {"member": "GaF₃", "note": "[surface] + H(Me₂amd) → [vacancy] + GaF₂(Me₂amd) + HF. In r²SCAN+rVV10 the vacancy can heal by 1.1 eV.", "r²SCAN+rVV10": 4.02, "HSE06-D3(BJ)": 3.46, "rev-vdW-DF2": 3.06, "RPBE": 1.77, "ωB97M-V": 3.82}], "agreement": {"margin": 0.03, "all methods but RPBE": {"on_each_member's_sign": {"agree": 3, "disagree": 0}, "on_each_pair's_order": {"agree": 3, "disagree": 0}}, "all methods": {"on_each_member's_sign": {"agree": 3, "disagree": 0}, "on_each_pair's_order": {"agree": 3, "disagree": 0}}, "HSE06-D3(BJ) against r²SCAN+rVV10": {"on_each_member's_sign": {"agree": 3, "disagree": 0}, "on_each_pair's_order": {"agree": 3, "disagree": 0}, "mean_difference": -0.487, "mean_absolute_difference_as_percent_of_the_mean_size": 9.6, "mean_absolute_difference_in_changes_between_members_as_percent_of_their_mean_size": 10.1}, "rev-vdW-DF2 against r²SCAN+rVV10": {"on_each_member's_sign": {"agree": 3, "disagree": 0}, "on_each_pair's_order": {"agree": 3, "disagree": 0}, "mean_difference": -1.05, "mean_absolute_difference_as_percent_of_the_mean_size": 20.6, "mean_absolute_difference_in_changes_between_members_as_percent_of_their_mean_size": 22.2}, "ωB97M-V against r²SCAN+rVV10": {"on_each_member's_sign": {"agree": 2, "disagree": 0}, "on_each_pair's_order": {"agree": 1, "disagree": 0}, "mean_difference": -0.205, "mean_absolute_difference_as_percent_of_the_mean_size": 4.4, "mean_absolute_difference_in_changes_between_members_as_percent_of_their_mean_size": 0.8}, "RPBE against r²SCAN+rVV10": {"on_each_member's_sign": {"agree": 3, "disagree": 0}, "on_each_pair's_order": {"agree": 3, "disagree": 0}, "mean_difference": -2.45, "mean_absolute_difference_as_percent_of_the_mean_size": 48.3, "mean_absolute_difference_in_changes_between_members_as_percent_of_their_mean_size": 29.1}}}, {"quantity": "the energy of the whole removal from the bulk crystal, in eV", "methods_and_checks": ["A model of a step in thermal atomic layer etching. Materials and reagents are varied systematically, so this pair needn't be a known or workable etch. Each value is the energy of its equation's right side less the left, so a large positive one is a very unfavourable step. What isn't in square brackets is a gas. Each gas is the one written molecule, though some would condense or form dimers, as those of Al and Ga do strongly. Plane-wave PAW DFT, with no zero-point terms. Learned potentials proposed the structures, r²SCAN+rVV10 converged them, and any other method is a single point on those. RPBE has no dispersion term, so can put a state that dispersion binds, as it does a large adsorbed molecule, far too high. This sort missed our check against the temperatures at which chlorosilanes and TiCl₄ begin to etch fluoride powders, which tests only an order. Over 17 cases, the energy of an atom's whole removal from one flat face in r²SCAN+rVV10 put 28 of 38 like pairs (74%) in the measured order, where the mark was 75% and chance gives 50%. Those cases rest on seven slabs, and no other ligand or sort of surface was tested. With two or more ligands on the atom, one search alone can miss a far lower form. "], "members": [{"member": "AlF₃", "note": "[Al's share of the crystal] + H(Me₂amd) → AlF₂(Me₂amd) + HF.", "r²SCAN+rVV10": 3.02, "HSE06-D3(BJ)": 2.66, "rev-vdW-DF2": 2.47, "RPBE": 1.56, "ωB97M-V": 2.86}, {"member": "CrF₃", "note": "[Cr's share of the crystal] + H(Me₂amd) → CrF₂(Me₂amd) + HF. Its own record lists a doubt.", "r²SCAN+rVV10": 3.42, "HSE06-D3(BJ)": 3.04, "rev-vdW-DF2": 2.51, "RPBE": 1.59, "ωB97M-V": 3.41}, {"member": "GaF₃", "note": "[Ga's share of the crystal] + H(Me₂amd) → GaF₂(Me₂amd) + HF.", "r²SCAN+rVV10": 2.19, "HSE06-D3(BJ)": 1.76, "rev-vdW-DF2": 1.54, "RPBE": 0.63, "ωB97M-V": 2.03}], "agreement": {"margin": 0.03, "all methods but RPBE": {"on_each_member's_sign": {"agree": 3, "disagree": 0}, "on_each_pair's_order": {"agree": 3, "disagree": 0}}, "all methods": {"on_each_member's_sign": {"agree": 3, "disagree": 0}, "on_each_pair's_order": {"agree": 2, "disagree": 0, "too_close_to_tell": 1}}, "HSE06-D3(BJ) against r²SCAN+rVV10": {"on_each_member's_sign": {"agree": 3, "disagree": 0}, "on_each_pair's_order": {"agree": 3, "disagree": 0}, "mean_difference": -0.39, "mean_absolute_difference_as_percent_of_the_mean_size": 13.6, "mean_absolute_difference_in_changes_between_members_as_percent_of_their_mean_size": 5.7}, "rev-vdW-DF2 against r²SCAN+rVV10": {"on_each_member's_sign": {"agree": 3, "disagree": 0}, "on_each_pair's_order": {"agree": 3, "disagree": 0}, "mean_difference": -0.703, "mean_absolute_difference_as_percent_of_the_mean_size": 24.4, "mean_absolute_difference_in_changes_between_members_as_percent_of_their_mean_size": 29.3}, "ωB97M-V against r²SCAN+rVV10": {"on_each_member's_sign": {"agree": 3, "disagree": 0}, "on_each_pair's_order": {"agree": 3, "disagree": 0}, "mean_difference": -0.11, "mean_absolute_difference_as_percent_of_the_mean_size": 3.8, "mean_absolute_difference_in_changes_between_members_as_percent_of_their_mean_size": 12.2}, "RPBE against r²SCAN+rVV10": {"on_each_member's_sign": {"agree": 3, "disagree": 0}, "on_each_pair's_order": {"agree": 2, "disagree": 0, "too_close_to_tell": 1}, "mean_difference": -1.62, "mean_absolute_difference_as_percent_of_the_mean_size": 56.2, "mean_absolute_difference_in_changes_between_members_as_percent_of_their_mean_size": 30.1}}}]}